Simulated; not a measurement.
{"formula": "Cs4CaPu3O12", "space_group": "Im-3m", "property": "magnetic ground state among collinear orders", "method": {"name": "r²SCAN", "program": "dft", "known_error": "On compounds of Ce, Yb and the actinides in our tests, it told rightly whether a magnet has a net moment or is an antiferromagnet in 29 of 41, and gave moments to 30 of 43 that have no magnetic order."}, "notes": ["The moments are spins alone, and a site's is that within a sphere whose radius is about 0.4 of its atom's shortest bond.", "A label such as O1 counts that element's sites, in the structure's order.", "The values with spin–orbit coupling rest on a further run, with no atom moved and the spins started along c. All the others leave it out. A small change in an actinide's spin doesn't show that the coupling matters little.", "A partly filled 5f shell has several states in r²SCAN, and a calculation can end in one that is up to 0.1 eV per atom above the lowest, with another gap and another ranking of the magnetic orders.", "The moments on plutonium are the spins alone, without the orbital moment, which opposes the spin and is usually as large or larger. The real moments on plutonium, and their order, may be quite different, or they may vanish.", "r²SCAN puts the filled 5f levels of plutonium too high and the empty ones too low, so the real gap may be much wider than r²SCAN's, as it was by 1.5 to 2 eV in our tests of three dioxides.", "The ground state's two gaps alone don't show whether spin–orbit coupling has inverted the bands.", "With spin–orbit coupling a gap in r²SCAN is usually too narrow, unless the bands are inverted, so it needn't be nearer the real one than the gap without."], "caution": "Some of these results are doubtful; see the notes after them.", "structure": {"cell": {"a": 8.762}, "sites": [["Cs", "8c", 0.25, 0.25, 0.25], ["Ca", "2a", 0, 0, 0], ["Pu", "6b", 0, 0.5, 0.5], ["O", "12d", 0.25, 0, 0.5], ["O", "12e", 0.2815, 0, 0]], "relaxed_in": "r²SCAN", "starting_structure": "a calculated one from the Alexandria database"}, "values": {"magnetic_order": "ferromagnetic", "kind_of_order_is_decided_in_this_method": true, "net_moment_μB_per_formula_unit": 6.0, "magnetisation_T": 0.21, "site_moments_μB": {"Pu": 2.02, "O1": -0.14, "O2": -0.13}, "with_spin_orbit": {"sizes_of_spin_moments_μB": {"Pu": 1.85}, "net_spin_moment_μB_per_formula_unit": 5.64}, "without_it_on_the_same_k_points": {"sizes_of_spin_moments_μB": {"Pu": 2.02}, "net_spin_moment_μB_per_formula_unit": 6.0}, "list_of_orders": [{"order": "parallel spins", "energy_meV_per_magnetic_atom": 0}, {"order": "spins opposed in 1/6 of the Pu–Pu pairs at 4.38 Å and 1/3 at 6.20 Å", "energy_meV_per_magnetic_atom": 7.2}, {"order": "spins opposed in 1/3 of the Pu–Pu pairs at 4.38 Å and half at 6.20 Å", "energy_meV_per_magnetic_atom": 14.4}, {"order": "spins opposed in 1/3 of the Pu–Pu pairs at 4.38 Å and 2/3 at 6.20 Å", "energy_meV_per_magnetic_atom": 15.4}, {"order": "spins opposed in all of the Pu–Pu pairs at 4.38 Å and none at 6.20 Å", "energy_meV_per_magnetic_atom": 43}]}, "ground_state": {"method": "r²SCAN", "program": "dft", "energy_above_hull_meV_per_atom": 43}, "notes_on_the_results": {"notes": ["By their coarse meshes of k-points, the list's energies can be several meV off.", "The pairs that O bridges at over 140° are Pu–O–Pu at 4.38 Å (180°).", "This is the lowest state found from seven collinear starts. The list's distances and energies, per Pu, are from rougher runs with fewer k-points, on the structure relaxed from parallel spins. With the full k-points, and relaxed only where that promised a gain, the best other state of short period (spins opposed in 1/3 of the pairs at 4.38 Å and half at 6.20 Å) lies 14.4 meV per Pu higher. An order that turns over less often, as with two layers up and two down, or unevenly, as with one spin in four, lies closer to parallel spins, at +7.4 meV per Pu with the full k-points, but isn't counted as the best other state. The list leaves out further states, from +30 up."]}}